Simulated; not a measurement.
{"formula": "Ba2V2Te2O11", "space_group": "P2_1/m", "property": "relaxed structure and ground state", "method": {"name": "PBE", "program": "dft", "in_general": "The crystal is relaxed with density functional theory in a plane-wave PAW code, using PBE, a GGA functional, with spin. DFT starts from a learned potential's guess (PET-MAD or PET-OMat) where that lies near the starting structure, and from the starting structure too where the guess goes far. A few collinear magnetic orders are tried wherever a moment survives, and the relaxation keeps the starting symmetry unless such an order lowers it. All this is at 0 K, for perfectly ordered crystals, without zero-point energy, spin–orbit coupling, a Hubbard U or long-range dispersion forces."}, "values": {"volume_Å3_per_atom": 17.05, "density_g_per_cm3": 4.63, "formation_energy_eV_per_atom": -2.179, "band_gap_eV": 3.25, "least_direct_gap_eV": 3.25, "magnetic_order": "none"}, "structure": {"cell": {"a": 7.659, "b": 7.778, "c": 9.751, "beta": 93.99}, "sites": [["Ba", "2e", 0.1369, 0.25, 0.3555], ["Ba", "2e", 0.8568, 0.25, 0.9213], ["V", "2e", 0.3918, 0.25, 0.0788], ["V", "2e", 0.6864, 0.25, 0.5077], ["Te", "4f", 0.2832, 0.0351, 0.7432], ["O", "2e", 0.1959, 0.25, 0.6482], ["O", "2e", 0.3378, 0.25, 0.8948], ["O", "2e", 0.4863, 0.25, 0.4319], ["O", "2e", 0.6174, 0.25, 0.116], ["O", "2e", 0.6838, 0.25, 0.6773], ["O", "4f", 0.0757, 0.5181, 0.8219], ["O", "4f", 0.1947, 0.5684, 0.5548], ["O", "4f", 0.3024, 0.0761, 0.1474]], "relaxed_in": "PBE", "starting_structure": "a measured one from the Crystallography Open Database", "before_relaxation": {"space_group": "P2_1/m", "cell": {"a": 7.508, "b": 7.669, "c": 9.571, "beta": 93.57}, "sites": [["Ba", "2e", 0.128, 0.25, 0.3601], ["Ba", "2e", 0.8707, 0.25, 0.9299], ["V", "2e", 0.3898, 0.25, 0.077], ["V", "2e", 0.6846, 0.25, 0.5144], ["Te", "4f", 0.2884, 0.0362, 0.739], ["O", "2e", 0.1929, 0.25, 0.6481], ["O", "2e", 0.3382, 0.25, 0.8904], ["O", "2e", 0.4839, 0.25, 0.437], ["O", "2e", 0.6163, 0.25, 0.1204], ["O", "2e", 0.6766, 0.25, 0.6842], ["O", "4f", 0.0812, 0.5203, 0.8214], ["O", "4f", 0.1947, 0.5665, 0.5503], ["O", "4f", 0.2966, 0.0747, 0.1442]]}}, "measured": ["Measured at an unlisted temperature: a = 7.508 Å, b = 7.669 Å, c = 9.571 Å and β = 93.57° (Zhang et al., Inorganic Chemistry, 2010; COD 4317374). The relaxed volume is 5.4% larger. In the measured cell, the relaxed fractional coordinates put every atom within 0.13 Å of its measured place."], "notes_on_the_results": {"notes": ["Relaxed Ba₂V₂Te₂O₁₁: space group P2_1/m, 34 atoms in the primitive cell, 17.05 Å³ per atom, 4.63 g/cm³", "Neighbours: Ba1 has 10 O at 2.73 to 3.16 Å. Ba2 has 8 O at 2.64 to 3.10 Å [1 more O at 3.71 Å]. V1 and V2 have 4 O at 1.65 to 1.81 Å [VO₄ tetrahedron, angles 103 to 112°]. Te has 4 O at 1.86 to 2.25 Å. O1 has 2 Te at 2.00 Å (113° apart) and 1 Ba at 2.86 Å. O2 has 1 V at 1.81 Å and 2 Te at 2.25 Å. O3, O4 and O5 have 1 V at 1.65 to 1.74 Å and 1 Ba at 2.64 to 2.73 Å. O6 has 1 Te at 1.86 Å and 3 Ba (1 at 2.89, 1 at 2.92 and 1 at 3.10 Å). O7 has 1 V at 1.81 Å, 1 Te at 2.08 Å (V–O–Te 117°) and 2 Ba at 3.09 and 3.16 Å. O8 has 1 V at 1.68 Å and 2 Ba at 2.81 and 2.87 Å. The shortest Ba–V distance is 3.44 Å.", "Formation energy: −2.179 eV per atom, from bcc Ba (space group Im-3m), bcc V (space group Im-3m), trigonal Te (space group P3_121) and O₂ molecules.", "Magnetism: no moments survive from a start with parallel spins.", "Band gap (PBE): 3.25 eV, direct, at the zone-boundary point k = (0.5, 0, −0.5). The valence bands are as high at the zone-boundary point k = (0.5, 0, 0), to within 0.01 eV. Here k is in the reciprocal axes of the conventional cell."]}, "run_times": {"this_calculation": ["The learned potential PET-OMat, first guess at the structure, which DFT may not use (34 atoms): 14 s on 4 vCPUs (Intel Xeon).", "PBE single point, 2 runs (34 atoms): 9 s (3×3×3 k-mesh, spin-polarised) and 19 s (72 k-points) on 16 vCPUs (AMD EPYC).", "PBE relaxation (34 atoms, 3×3×3 k-mesh, 9 steps): 25 s on 16 vCPUs (AMD EPYC).", "PBE single point with band energies, 2 runs (34 atoms, 3×3×3 k-mesh): 9 s (bands at 22 k-points) and 23 s (bands at 54 k-points) on 16 vCPUs.", "Together these used 24 vCPU-minutes."]}}